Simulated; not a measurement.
{"formula": "Ag2FeF6", "space_group": "P4_2/mnm", "property": "magnetic ground state among collinear orders", "method": {"name": "r²SCAN+U (U = 2.5 eV on Fe)", "program": "dft", "known_error": "On oxides and halides with a U in our tests, it told rightly whether a magnet has a net moment or is an antiferromagnet in 158 of 184, missed measured ordered moments by 0.3 μB on average, and gave an order to 10 of 11 that really have none. Its competing phases and elements may have used any of our builds. Put on one zero, their energies agreed within 0.13 meV per atom in nine of ten, but about one magnetic run in fifty ended in another state."}, "notes": ["The moments are spins alone, and a site's is that within a sphere whose radius is about 0.4 of its atom's shortest bond.", "A label such as F1 counts that element's sites, in the structure's order.", "The polarisation is averaged over about 0.1 eV."], "caution": "Some of these results are doubtful; see the notes after them.", "values": {"magnetic_order": "ferrimagnetic", "kind_of_order_is_decided_in_this_method": true, "net_moment_μB_per_formula_unit": 4.0, "magnetisation_T": 0.37, "site_moments_μB": {"Ag": -0.29, "Fe": 4.0, "F1": 0.06}, "spin_polarisation_at_fermi_level_percent": 100, "whole_band_gap_of_the_insulating_spin_eV": 2.6, "list_of_orders": [{"order": "the ground state's order (spins opposed in none of the Ag–Ag pairs at 3.34 Å, all of the Ag–Fe pairs at 3.48 Å and all at 3.89 Å)", "energy_meV_per_magnetic_atom": -39}, {"order": "spins opposed in none of the Ag–Ag pairs at 3.34 Å, none of the Ag–Fe pairs at 3.48 Å and all at 3.89 Å", "energy_meV_per_magnetic_atom": -29}, {"order": "spins opposed in half of the Ag–Ag pairs at 3.34 Å, 3/4 of the Ag–Fe pairs at 3.48 Å and 3/4 at 3.89 Å", "energy_meV_per_magnetic_atom": -22}, {"order": "spins opposed in all of the Ag–Ag pairs at 3.34 Å, half of the Ag–Fe pairs at 3.48 Å and half at 3.89 Å", "energy_meV_per_magnetic_atom": -16.3}, {"order": "parallel spins", "energy_meV_per_magnetic_atom": 0}]}, "structure": {"cell": {"a": 4.964, "c": 10.324}, "sites": [["Ag", "4e", 0, 0, 0.3366], ["Fe", "2a", 0, 0, 0], ["F", "4f", 0.2706, 0.2706, 0], ["F", "8j", 0.3125, 0.3125, 0.3593]], "relaxed_in": "r²SCAN+U (U = 2.5 eV on Fe)", "starting_structure": "a calculated one from the Open Quantum Materials Database"}, "ground_state": {"method": "r²SCAN+U", "program": "dft", "energy_above_hull_meV_per_atom": 24}, "notes_on_the_results": {"notes": ["By their coarse meshes of k-points, the list's energies can be several meV off.", "Spins are parallel out to 3.37 Å, and opposed in all of the Ag–Fe pairs at 3.48 Å and in all at 3.89 Å.", "This is the lowest state found from 21 collinear starts. The list's distances and energies, per Ag or Fe atom, are from rougher runs with fewer k-points, on the structure relaxed from parallel spins. With the two compared states relaxed and with the full k-points, this state lies 46 meV per Ag or Fe atom below parallel spins. The list leaves out further states, from −22 up.", "The electrons with a U may settle in several states, and this is the lowest that a search found in this cell.", "It is a half-metal, with its gap in the minority spin.", "The crystal comes out as a metal with its U, which suits insulators: a U favours moments, and an order of charges or orbitals that would open a gap can be missed."]}}